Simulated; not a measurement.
{"formula": "BaCaPtSi3", "space_group": "Fmmm", "property": "Bader charges", "method": {"name": "r²SCAN, with Bader's analysis of the density", "program": "our DFT code", "known_error": "In our tests on over 100 crystals, our DFT code's and VASP's mean charges of an element differed by 0.01 e in the median, and by about 0.3 e at most, in perchlorates, where our DFT code's match a calculation with all the electrons."}, "notes": ["Sites are numbered by element in the order of the structure's list, and are given only where an element's atoms differ by 0.05 e or more.", "A Bader charge is not an oxidation state: in a salt it's usually smaller, and in an alloy it also counts how the atoms share the space.", "Our own script averages the atoms' charges, and gives any maximum of the density on a bond between two like atoms of a non-metal or metalloid to those atoms.", "Electrons between the atoms, as in an electride, count as an atom's unless the density has a maximum there.", "The values leave out spin–orbit coupling."], "values": {"mean_charges_e": {"Ba": 1.26, "Ca": 1.44, "Pt": -1.6, "Si": -0.37}, "charges_of_unlike_sites_e": {"Si1": -0.45, "Si2": -0.32}, "mean_basin_volumes_Å3": {"Ba": 24.9, "Ca": 15.2, "Pt": 29.7, "Si": 23.4}}, "structure": {"cell": {"a": 8.286, "b": 9.407, "c": 14.378}, "sites": [["Ba", "8f", 0.25, 0.25, 0.25], ["Ca", "8h", 0, 0.2426, 0], ["Pt", "8i", 0, 0, 0.1634], ["Si", "8i", 0, 0, 0.3353], ["Si", "16n", 0.2502, 0, 0.4191]], "relaxed_in": "r²SCAN", "starting_structure": "a calculated one from the Open Quantum Materials Database"}, "ground_state": {"method": "r²SCAN", "program": "our DFT code", "energy_above_hull_meV_per_atom": 62, "magnetic_order": "none"}, "run_times": {"this_property": ["Our DFT code, r²SCAN single point with Bader charges (12 atoms, 360 k-points): 12 s on 16 vCPUs (Intel Xeon)."]}}